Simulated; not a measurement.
{"title": "A matched pair for the selective deposition of Co: Co(iPr-amd)₂, with no inhibitor, on Ru(0001) and on SiO₂", "precursor": "Co(iPr-amd)₂ [bis(N,N'-diisopropylacetamidinato)cobalt]", "co-reactant": "H₂ [hydrogen]", "series": ["Selective deposition: Co(iPr-amd)₂ [bis(N,N'-diisopropylacetamidinato)cobalt], with no inhibitor, on two surfaces. The first is each member in turn, and the second is amorphous SiO₂ with 4.1 OH per nm²", "Selective deposition: each precursor, with no inhibitor, on two surfaces. The first is bare Ru(0001), and the second is amorphous SiO₂ with 4.1 OH per nm²"], "method": "Plane-wave PAW DFT, on periodic slabs. Learned potentials quenched any glass and proposed the poses and paths, and r²SCAN+rVV10 refined the lowest, so it gives the structures, bond lengths and charges. The other functionals' energies are single points on those structures, with hybrids only where the slab has a gap. A lower pose or path may exist, and only a few sorts of first reaction were searched.", "known_errors": "Such calculations failed our test of whether they predict a measured selectivity. A kinetic rule, which we fixed beforehand, turned their energies into a call of growth on one surface, on the other, or with no selectivity. It was right for 22 of 50 published cases (44%), where always saying “no selectivity” is right for 25. Of the 25 selective cases it got 6 and had 3 backwards, and it called 9 of the other 25 selective. Where all the functionals agreed it was right for 19 of 38. On 24 further cases it got 11, as does that same guess. This tests the slabs, the energies and that rule together, and says nothing of any one energy's accuracy. The simpler comparisons of rates that are given here weren't tested themselves, and neither they nor the methods' agreement should be read as a forecast of whether or where a film grows. Each surface is one small, ideal patch, which is taken to stay as it is. A rate is that of the most reactive site that was found, however scarce, so a face with few such sites can seem as reactive as one with many. Steps, grain boundaries, dirt, later reactions, the precursor's decomposition in the gas and the growth of nuclei are left out, so a ratio of first steps' rates isn't a film's selectivity. This method's transition states missed our check against measurements: r²SCAN+rVV10 put 18 of 19, mostly of small molecules on silicon and metals, lower against the gas than experiments do, and was off by 0.38 eV on average (76% of their mean size, or 3.7 decades in a rate at 250 °C), and rev-vdW-DF2 by 0.30 eV (59%). A second check judged r²SCAN+rVV10's mean errors by pass marks that we fixed beforehand. Its measurements are mostly of small molecules, and its desorptions mostly of weakly bound ones, near 200 K. The 55 free-energy barriers to desorption from metals were 22% off, mostly too high, which passes, but is no better than guessing one value for all (rev-vdW-DF2 was 30% off, mostly too low, and misses). Without Au and Ag r²SCAN+rVV10's error is 32%, which would miss. The 31 on bare oxides and graphite were 18% off, which passes (rev-vdW-DF2 was 29% off, and misses). The 20 prefactors of desorption were 1.5 decades off, mostly too high, which only just passes, but is no better than guessing one value for all. The 16 free-energy barriers to a first reaction on metals were 26% off, mostly too low, which misses (rev-vdW-DF2 was 26% off, mostly too low, and misses). The 14 free-energy barriers to a layer's decomposition on metals were 51% off, mostly too high, which misses, and is no better than guessing one value for all (rev-vdW-DF2 was 50% off, and misses). The worst was four times too high, in a perfect layer that left its fragments no free site, and 3 more layers gave no value. The 10 chances that a precursor reacts at a collision were 4.2 decades off, too high in 8, which misses, and is no better than guessing one value for all (rev-vdW-DF2 was 4.0 decades off, too high in 8, and misses). About half of those references are our estimates from the dose that saturates a face, whereas the calculation is for its best site. The 12 chances that H₂ or CH₄ reacts at a collision with a metal were 1.6 decades off, too high in 12, which passes (rev-vdW-DF2 was 1.0 decades off, too high in 10, and passes). The 43 full layers' densities were 27% off, which misses. On metals the outcome was right for 42 of 43 molecules that react on heating, and 18 of 27 that leave whole, which misses. Another 5 of its slowest cases hadn't ended. No rate was checked for a precursor of Mo, Ru or Hf, on a native oxide, or for any precursor on a layer. The SiO₂ slab isn't in its lowest form. The values here count from the slab as it was prepared, unless they say otherwise.", "definitions": "Energies are electronic ones, in eV, with no zero-point term. A binding energy, a top and a reaction energy count from the surface and the molecule apart, and are negative where they lie lower. A reaction's top is its highest saddle, or what stands in for one, and its products may lie higher still. Its barrier is that top above the whole molecule's bound state, as it's given. No barrier was searched between that state and the gas or a path's start, so the desorption barrier is taken as the binding's size. A reaction's values are those of the site where its path was followed, and its product may lie lower at another. A table of the fastest reaction's rates takes each method's own fastest at each temperature. A star marks what is bound to the surface, and ·H a molecule or ligand that has taken up a hydrogen.", "rates": {"about": "Rates are by transition-state theory, from each named method's energies on r²SCAN+rVV10's structures, with a value for each temperature. The spread is the range of the methods' logarithms. rev-vdW-DF2 and optB88-vdW are close kin, so their agreement shows little. Gases are ideal, with their translation, rigid rotation, symmetry number and spin. Calculated vibrations are r²SCAN+rVV10's harmonic ones, of the whole molecule and of the surface's light atoms that it engages. A small imaginary one counts as real, and any under 50 cm⁻¹ is raised to that. Estimated vibrations come from a rule of ours, which turns a gas's rigid motions into soft vibrations and is fitted to calculated ones, so their prefactors are only typical ones. On 919 calculated states, most of them outside that fit, it misses the free energy's thermal part by 12% on average (about 13-fold in a rate at 280 °C), and by far more with bulky ligands, so it's shifted to match a like calculated state where there is one. Every site is taken to cover 0.2 nm², to match the calculated one, to ignore its neighbours and to trap each molecule that strikes it while it's empty. Desorption follows from that by detailed balance. “At once” marks a constant over kT/h, about 10¹³ s⁻¹, where this theory fails and no spread is given. A reaction's rate is how fast an unreacted site is converted for good, if that were its only reaction. A product can fall back until its by-product leaves, or until a further step uses it up, which is assumed to take a second. Only the time that a site spends unreacted is counted, so a rate can exceed that step's. An H atom that splits off an arriving molecule on a metal is assumed not to return. The rate includes the wait for a molecule, so it can't exceed the collisions, and methods that all reach that limit may still differ on the barrier. Tunnelling, other conformers and a weakly bound molecule's free gliding are left out, so the spread isn't the whole error. These are single steps on an ideal face, and not rates of growth.", "celsius": [150, 250, 350], "pressures_Pa": {"precursor": 10, "co-reactant": 100}}, "surfaces": {"Ru(0001)": {"is": "bare Ru(0001)", "work_function_eV": {"r²SCAN+rVV10": 5.14}}, "SiO₂": {"is": "amorphous SiO₂ with 4.1 OH per nm²", "note": "This is one patch of 1.5 nm² of one glass, whose sites differ from each other and from other patches'. It has strained small rings, and hollows about 5 Å deep.", "slab's_band_edges_from_the_vacuum_eV": {"r²SCAN+rVV10": {"highest_filled": -8.15, "lowest_empty": -1.93}, "HSE06-D3(BJ)": {"highest_filled": -9.09, "lowest_empty": -1.75}}}}, "precursor_on_the_clean_surfaces": {"Ru(0001)": {"cell": "1.57 nm², 100 atoms before the gas, 3×3 k-points and 510 eV", "doubts": ["Some of these results are doubtful; see the notes after them."], "whole_molecule": {"held_by": "3 bonds between its Co and the face's Ru, 5 bonds between its N and the face's Ru and 2 bonds between its C and the face's Ru", "shortest_distances_Å": {"its Co to the face's Ru": 2.5, "its N to the face's Ru": 2.1, "its C to the face's Ru": 2.16}, "its_most_stretched_bond": "Co–N, by 66%", "bader_charge_of_the_bound_molecule_e": -0.77, "binding_energy_eV": {"r²SCAN+rVV10": -4.34, "rev-vdW-DF2": -3.97, "optB88-vdW": -3.79, "spread": "0.55 eV (13%)"}, "vibrations": "calculated", "desorption": {"log10_prefactor_per_second_at_250_C": 26.1, "log10_rate_constant_per_second": {"r²SCAN+rVV10": [-27.1, -16.9, -10.0], "rev-vdW-DF2": [-22.7, -13.3, -7.0], "optB88-vdW": [-20.6, -11.6, -5.6], "spread": [6.5, 5.3, 4.4]}}}, "fastest_reaction_by_r²SCAN+rVV10_at_250_C": {"equation": "Co(iPr-amd)₂ → C₁₆H₃₃CoN₄* + H*, by C–H scission", "doubts": ["Some of these results are doubtful; see the notes after them."], "sort": "scission of one of its C–H bonds", "lengths_at_its_top_Å": {"C–H, parting": 1.51}, "bader_charge_of_the_gas's_atoms_at_its_end_e": -1.22, "reaction_energy_eV": {"r²SCAN+rVV10": -4.62, "rev-vdW-DF2": -4.27, "optB88-vdW": -4.05, "spread": "0.57 eV (12%)"}, "vibrations": "calculated", "log10_prefactor_per_second_at_250_C": 13.0, "notes_on_the_results": {"doubts": ["By r²SCAN+rVV10 at 250 °C its H could return within a second, so its rate holds only if that H is carried off.", "Its reaction energy is that of a lower form of the product, to which no way was calculated."]}}, "other_reactions": [{"equation": "Co(iPr-amd)₂ → Co(iPr-amd)* + iPr-amd*", "doubts": ["Some of these results are doubtful; see the notes after them."], "r²SCAN+rVV10": {"reaction_energy_eV": -4.24}, "notes_on_the_results": {"doubts": ["At 250 °C its product mostly falls back.", "One of its bonds parts where no saddle was located, so its saddle is that of another stage.", "On its path the molecule comes near its periodic image, so the values include that contact.", "Its reaction energy is that of a lower form of the product, to which no way was calculated."]}}], "notes_on_the_results": {"doubts": ["The bound molecule has a bond far longer than in the gas (Co–N, by 66%), so it's only loosely called whole. Its binding, and the barriers that count from it, are those of a molecule that has already opened or partly come apart."]}}}, "co_reactant_on_the_clean_surface": {"Ru(0001)": {"cell": "1.01 nm², 64 atoms before the gas, 3×3 k-points and 510 eV", "doubts": ["Some of these results are doubtful; see the notes after them."], "whole_molecule": {"held_by": "2 bonds between its H and the face's Ru", "shortest_distances_Å": {"its H to the face's Ru": 1.7}, "its_most_stretched_bond": "H–H, by 28%", "bader_charge_of_the_bound_molecule_e": -0.07, "binding_energy_eV": {"r²SCAN+rVV10": -0.68, "rev-vdW-DF2": -0.51, "optB88-vdW": -0.43, "spread": "0.25 eV (37%)"}, "vibrations": "calculated", "desorption": {"log10_prefactor_per_second_at_250_C": 14.7, "log10_rate_constant_per_second": {"r²SCAN+rVV10": [7.1, 8.5, 9.5], "rev-vdW-DF2": [9.1, 10.2, 10.9], "optB88-vdW": [10.1, 11.0, 11.6], "spread": [3.0, 2.5, 2.1]}}}, "fastest_reaction_by_r²SCAN+rVV10_at_250_C": {"equation": "H₂ → H* + H*", "doubts": ["Some of these results are doubtful; see the notes after them."], "sort": "scission of its H–H bond", "lengths_at_its_top_Å": {"H–H, parting": 1.17}, "bader_charge_of_the_gas's_atoms_at_its_end_e": -0.56, "barrier_eV": {"r²SCAN+rVV10": 0.02, "rev-vdW-DF2": 0.03, "optB88-vdW": 0.04, "spread": "0.02 eV"}, "top_eV": {"r²SCAN+rVV10": -0.66, "rev-vdW-DF2": -0.48, "optB88-vdW": -0.38, "spread": "0.28 eV (42%)"}, "reaction_energy_eV": {"r²SCAN+rVV10": -1.38, "rev-vdW-DF2": -1.17, "optB88-vdW": -1.04, "spread": "0.34 eV (25%)"}, "vibrations": "calculated", "notes_on_the_results": {"doubts": ["By r²SCAN+rVV10 at 250 °C its H could return within a second, so its rate holds only if that H is carried off."]}}, "log10_rate_of_the_fastest_reaction_per_site_per_second": {"r²SCAN+rVV10": [6.3, 6.2, 6.2], "rev-vdW-DF2": [6.3, 6.2, 6.2], "optB88-vdW": [6.3, 6.2, 6.2], "spread": [0.0, 0.0, 0.0]}, "notes_on_the_results": {"doubts": ["The bound molecule has a bond far longer than in the gas (H–H, by 28%), so it's only loosely called whole."]}}}}